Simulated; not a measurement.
{"formula": "RhSnS3", "space_group": "P2_1/m", "property": "relaxed structure and formation energy", "method": {"name": "r²SCAN+rVV10", "program": "dft", "known_error": "On layered crystals in our tests, it missed measured formation enthalpies by 0.08 eV per atom and volumes by 1.9% on average. Its competing phases and elements may have used any of our builds. Put on one zero, their energies agreed within 0.13 meV per atom in nine of ten, but about one magnetic run in fifty ended in another state."}, "notes": ["A learned potential took the relaxation's first steps, and DFT finished it. No distortion of lower symmetry was looked for, except any that an order of spins or orbitals brings, so the crystal may be unstable against one.", "The values with spin–orbit coupling rest on a further run, with no atom moved. All the others leave it out.", "The hull is built from a list of measured and predicted phases of these elements, in the same method. Most of those were relaxed by a learned potential and then loosely by DFT, which in a few left the potential's cell as it was.", "In our tests the cohesive energies of 22 transition metals missed by 0.4 eV per atom on average, and a compound carries its elements' errors in proportion.", "The states at the Fermi level are averaged over about 0.1 eV.", "A label such as S1 counts that element's sites, in the structure's order.", "The formation energy is relative to fcc Rh, grey Sn and orthorhombic S₈.", "Our list of phases has no other structure of this formula, so none was compared."], "structure": {"cell": {"a": 6.312, "b": 3.631, "c": 8.632, "beta": 90.89}, "sites": [["Rh", "2e", 0.0817, 0.25, 0.1721], ["Sn", "2e", 0.4152, 0.25, 0.7982], ["S", "2e", 0.0533, 0.25, 0.6792], ["S", "2e", 0.3866, 0.25, 0.3386], ["S", "2e", 0.7887, 0.25, 0.9877]], "relaxed_in": "r²SCAN+rVV10", "before_relaxation": {"source": "a calculated one from the Alexandria database", "space_group": "P2_1/m", "cell": {"a": 6.388, "b": 3.674, "c": 9.039, "beta": 91.5}, "sites": [["Rh", "2e", 0.0825, 0.25, 0.1669], ["Sn", "2e", 0.4144, 0.25, 0.8057], ["S", "2e", 0.0495, 0.25, 0.6917], ["S", "2e", 0.3894, 0.25, 0.3268], ["S", "2e", 0.7937, 0.25, 0.9861]]}}, "values": {"formation_energy_eV_per_atom": -0.503, "energy_above_hull_meV_per_atom": 89, "cohesive_energy_eV_per_atom": 4.21, "band_gap_eV": 0.0, "states_at_fermi_level_per_eV_per_atom": 0.37, "unenhanced_sommerfeld_coefficient_mJ_per_K2_per_mol_of_atoms": 0.87, "density_g_per_cm3": 5.34, "volume_Å3_per_atom": 19.78, "magnetic_order": "none", "formation_energy_with_spin_orbit_eV_per_atom": -0.5, "band_gap_with_spin_orbit_eV": 0.0, "states_at_fermi_level_with_spin_orbit_per_eV_per_atom": 0.37, "dimensions_of_bonding": 2, "is_polar": false, "nearest_neighbours_Å": {"Rh–S": 2.38, "Sn–S": 2.49}, "neighbours": {"Rh": "6 S at 2.38 to 2.43 Å [RhS₆ octahedron, angles 82 to 99°]", "Sn": "6 S (3 at 2.49 to 2.51 and 3 at 2.85 to 2.91 Å)", "S1": "2 Rh at 2.39 Å and 1 Sn at 2.49 Å", "S2": "1 Rh at 2.38 Å and 2 Sn at 2.51 Å", "S3": "3 Rh (1 at 2.42 and 2 at 2.43 Å) and 3 Sn (1 at 2.85 and 2 at 2.91 Å)"}, "shortest_distances_of_other_pairs_Å": {"Rh–Rh": 3.62, "Sn–Sn": 3.63, "Rh–Sn": 3.64}, "lowest_mixture_of_other_formulas": [{"formula": "SnS2", "space_group": "P-3m1", "share_of_atoms": 0.45, "formation_energy_eV_per_atom": -0.521, "structure_is_from": "the Materials Project"}, {"formula": "Rh2S3", "space_group": "Pbcn", "share_of_atoms": 0.417, "formation_energy_eV_per_atom": -0.647, "structure_is_from": "the Materials Project"}, {"formula": "Rh2Sn3S3", "space_group": "R-3", "share_of_atoms": 0.133, "formation_energy_eV_per_atom": -0.655, "structure_is_from": "Alexandria"}], "energy_above_that_mixture_meV_per_atom": 89}, "notes_on_the_results": {"notes": ["Through its 6 S, Rh shares edges with 4 Rh and 5 Sn, and corners with 3 Sn. Through its 6 S, Sn shares edges with 5 Rh and 4 Sn, and corners with 3 Rh.", "The strongest bonds, judged by their lengths, form layers, and the shortest contact between those is S–S at 3.60 Å.", "No lower state came from starting with parallel or opposed spins."]}, "run_times": {"relaxation_and_ground_state": ["The learned potential PET-MAD, first guess at the structure, which DFT may not use (10 atoms): 15 s on 4 vCPUs (AMD EPYC).", "r²SCAN+rVV10 single point, 5 runs (10 atoms): from 8 s (168 k-points, light settings) to 12 s (48 k-points, spin-polarised) on 4 vCPUs (AMD EPYC), summing to 49 s.", "r²SCAN+rVV10 single point, 8 runs (spin-polarised, light settings): from 5 s (10 atoms, 168 k-points) to 16 s (20 atoms, 96 k-points) on 16 vCPUs (AMD EPYC), summing to 85 s.", "r²SCAN+rVV10 relaxation, 2 runs (10 atoms): 14 s (432 k-points, 4 steps) and 16 s (168 k-points, 8 steps) on 16 vCPUs (AMD EPYC).", "r²SCAN+rVV10 single point with band energies (10 atoms, 240 k-points, bands at 314 k-points): 11 s on 16 vCPUs (AMD EPYC).", "r²SCAN+rVV10 single point with density of states (10 atoms, 96 k-points, 768-point k-mesh for the density of states): 12 s on 16 vCPUs (AMD EPYC).", "r²SCAN+rVV10+SOC single point with density of states (10 atoms, 96 k-points, 768-point k-mesh for the density of states): 17 s on 16 vCPUs (AMD EPYC).", "Together these used 46 vCPU-minutes."]}}